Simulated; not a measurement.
{"formula": "NaPbBiS3", "space_group": "P2_1/m", "property": "refractive index and optical absorption", "method": {"name": "r²SCAN with spin–orbit coupling, by independent particles, with the shift that would give HSE06's gap without the coupling, and without excitons, local fields or phonons", "program": "dft", "known_error": "In our tests it missed 15 measured gaps of compounds of Tl, Pb or Bi by 0.4 eV on average, mostly too low, and eight refractive indices were 4% too high."}, "notes": ["Each transition is smeared by 0.1 eV, which limits how well an onset is placed.", "The remaining notes are on the crystal's structure and ground state.", "The ground state's two gaps alone don't show whether spin–orbit coupling has inverted the bands.", "Without spin–orbit coupling, the gap in r²SCAN+rVV10 of a compound of Pb, Bi or Po can be far wider than the real one, as it is in PbTe and Bi₂Te₃.", "With spin–orbit coupling a gap in r²SCAN+rVV10 is usually too narrow, unless the bands are inverted, so it needn't be nearer the real one than the gap without."], "values": {"refractive_index_at_long_wavelengths": 3.32, "electronic_permittivity": 11.0, "refractive_index_at_589_nm": 4.27, "refractive_index_at_589_nm_by_polarisation": {"at 12° from c": 4.15, "at 12° from a": 4.29, "along b": 4.36}, "birefringence_at_long_wavelengths": 0.166, "birefringence_at_589_nm": 0.203, "abbe_number": null, "onset_of_direct_absorption_at_1_per_μm_eV": 1.35, "onset_above_band_gap_eV": 0.23, "onset_of_direct_absorption_at_10_per_μm_eV": 2.06, "direct_absorption_at_589_nm_per_μm": 12, "efficiency_of_an_ideal_solar_cell_0.5_μm_thick_by_direct_absorption_percent": 25.5}, "structure": {"cell": {"a": 7.139, "b": 4.072, "c": 10.129, "beta": 90.4}, "sites": [["Na", "2e", 0.2504, 0.25, 0.501], ["Pb", "2e", 0.5795, 0.25, 0.1775], ["Bi", "2e", 0.9144, 0.25, 0.8217], ["S", "2e", 0.2316, 0.25, 0.0073], ["S", "2e", 0.5938, 0.25, 0.668], ["S", "2e", 0.9242, 0.25, 0.3303]], "relaxed_in": "r²SCAN+rVV10", "starting_structure": "a calculated one from the Alexandria database"}, "ground_state": {"method": "r²SCAN+rVV10", "program": "dft", "energy_above_hull_meV_per_atom": 12, "magnetic_order": "none"}, "notes_on_the_results": {"notes": ["Every transition is moved up by 0.25 eV, which without the coupling would make the least direct gap 1.80 eV, as in HSE06. The coupling narrows r²SCAN's least direct gap by 0.54 eV, to 1.00 eV, which the shift makes 1.25 eV. It narrows r²SCAN's band gap by 0.54 eV, and the same change turns the 1.66 eV in HSE06 into 1.12 eV.", "The polarisations' onsets lie close together: their spread, from where one reaches 1 per μm to where all do, is 0.01 eV.", "Up to 8 eV, the mean ε₂, smoothed by 0.1 eV, has a peak of 19 at 3.4 eV.", "Light of 589 nm lies above the direct gap, so the index there is the real part of a complex one, which we haven't tested and which can change fast with the wavelength. The mean index doesn't rise from 656 nm to 486, where it is 4.03 and 4.01, so it has no Abbe number.", "Sunlight (AM1.5G) offers 43.7 mA/cm² above the band gap of 1.12 eV, of which a film 500 nm thick on a mirror, with no reflection at its front, absorbs 33.7 by direct transitions. With only the radiative loss of a perfect absorber with that gap, a film's efficiency would be 25.5%.", "Without the coupling, by the same functional and shift, absorption would reach 1 per μm at 2.17 eV, which is 0.51 eV above its band gap of 1.66 eV; the spread between polarisations would be 0.40 eV; at 589 nm the absorption would be 0.84 per μm and the index 3.63; a film's efficiency would be 16.8%."]}, "run_times": {"this_property": ["r²SCAN single point, 2 runs (12 atoms): 13 s (36 k-points) and 18 s (144 k-points) on 4 vCPUs (Intel Xeon).", "r²SCAN single point with band energies (12 atoms, 36 k-points, bands at 86 k-points): 11 s on 16 vCPUs (Intel Xeon).", "r²SCAN single point with band energies (12 atoms, 36 k-points, bands at 16 k-points): 16 s on 4 vCPUs (Intel Xeon).", "HSE06 single point with band energies (12 atoms, 72 k-points, bands at 6 k-points): 18 s on 16 vCPUs (AMD EPYC).", "r²SCAN+SOC single point with band energies (12 atoms, 36 k-points, with a search for the band edges over many further k-points): 16 s on 16 vCPUs (Intel Xeon).", "r²SCAN+SOC single point with independent-particle optics (12 atoms, 150 k-points, 1,200-point k-mesh for the optics, 222 bands): 14 min on 16 vCPUs (Intel Xeon).", "r²SCAN single point with independent-particle optics (12 atoms, 150 k-points, 1,200-point k-mesh for the optics, 111 bands): 35 s on 16 vCPUs (AMD EPYC).", "r²SCAN single point with independent-particle optics (12 atoms, 60 k-points, 30-point k-mesh for the optics, 111 bands, k·p interpolation between the k-points): 96 s on 4 vCPUs (Intel Xeon).", "Together these used 4.2 vCPU-hours."]}}